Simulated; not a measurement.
{"formula": "Sc6Te2Se", "space_group": "C2/m", "property": "surface energy and work function", "of": {"face": "(3 1 0)", "termination": "Te, with Sc at 0.26 Å beneath it as cut"}, "method": {"name": "r²SCAN on a slab", "program": "dft", "known_error": "In our r²SCAN tests, work functions were 0.2 eV too low on average and up to 0.7 (37 faces of 16 crystals), and five elements' mean surface energies within 21% of measurement; compounds' are untested."}, "notes": ["The surface stress is rough: in our test on one face of a metal, it went from 0.8 to 1.9 N/m with the mesh and the thickness.", "The cut breaks 13.3 Sc–Sc (3.19 to 3.55 Å), 10.6 Sc–Te (2.95 to 3.47 Å) and 2.7 Sc–Se (2.62 Å) bonds per nm², for the two new faces together.", "The slab is bare and stoichiometric. A learned potential (PET-OMat) chose its cut and starting positions, from which r²SCAN relaxed it. A reconstruction may have been missed, and no other thickness was tried.", "The values leave out spin–orbit coupling."], "structure": {"cell": {"a": 11.52, "b": 3.858, "c": 9.245, "beta": 93.31}, "sites": [["Sc", "4i", 0.0482, 0, 0.2867], ["Sc", "4i", 0.3565, 0, 0.0603], ["Sc", "4i", 0.3627, 0, 0.4556], ["Te", "4i", 0.2533, 0, 0.747], ["Se", "2a", 0, 0, 0]], "relaxed_in": "r²SCAN", "starting_structure": "a calculated one from the Alexandria database", "slab": {"atoms": 36, "thickness_A": 10.9, "surface_cell": {"a": 8.16, "b": 9.25, "gamma": 92.3}}}, "values": {"surface_energy_J_per_m2": 0.83, "work_function_eV": 3.34, "tensile_surface_stress_averaged_over_directions_N_per_m": 1.0, "outer_atoms_move_out_from_slab_middle_A": {"Te": 0.1}}, "ground_state": {"method": "r²SCAN", "program": "dft", "energy_above_hull_meV_per_atom": 28, "magnetic_order": "none"}, "run_times": {"this_property": ["The learned potential PET-OMat, first guess at the structure, which DFT may not use (9 atoms): 11 s on 4 vCPUs (Intel Xeon).", "The learned potential PET-OMat, screening and relaxations of candidate slabs, 3 runs (at most 112 atoms): from 34 s (1 face) to 3.9 min (16 faces) on 16 vCPUs (AMD EPYC), summing to 5.1 min.", "r²SCAN relaxation in a fixed cell, 2 runs (cell with vacuum): 5 s (36 atoms, 20 k-points, 6 steps) and 6 s (18 atoms, 60 k-points, 7 steps) on one H100 GPU.", "r²SCAN relaxation in a fixed cell (54 atoms, 16 k-points, cell with vacuum, 6 steps): 3.5 min on 16 vCPUs (Intel Xeon).", "r²SCAN single point, 4 runs: from 72 s (9 atoms, 1,008 k-points) to 3.6 min (36 atoms, 42 k-points, cell with vacuum) on 4 vCPUs, summing to 9.6 min.", "r²SCAN single point, 2 runs: 64 s (9 atoms, 1,020 k-points) and 2.6 min (54 atoms, 30 k-points, cell with vacuum) on 16 vCPUs (Intel Xeon).", "Together these used 3.9 vCPU-hours and 11 s of an H100.", "These runs were for 3 cuts of its faces together."]}}